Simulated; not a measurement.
{"formula": "PbTe2", "space_group": "Pnnm", "property": "refractive index and optical absorption", "method": {"name": "r²SCAN+rVV10 by independent particles, moved to HSE06's gap, without excitons, local fields, phonons or spin–orbit coupling", "program": "dft", "known_error": "In our test on PbTe, whose gap spin–orbit coupling nearly closes, this method falsely made it a solar cell of 28% efficiency."}, "notes": ["Local fields, which are strong in a molecule or a molecular ion, would lower the index most along its bonds, and can halve the birefringence. If p, d or f levels of Pb and Te form a band edge, spin–orbit coupling mixes them, which can shrink the spread between polarisations.", "The onsets share the error of HSE06's gap. In our tests on 56 compounds of Tl, Pb or Bi, HSE06 without spin–orbit coupling missed the measured gap by 0.5 eV on average, and was usually too wide.", "Coordinates of k are in the reciprocal axes of the conventional cell.", "The remaining notes are on the crystal's structure and ground state.", "Without spin–orbit coupling, the gap in r²SCAN+rVV10 of a compound of Pb, Bi or Po can be far wider than the real one, as it is in PbTe and Bi₂Te₃.", "With spin–orbit coupling a gap in r²SCAN+rVV10 is usually too narrow, so it needn't be nearer the real one than the gap without."], "caution": "Some of these results are doubtful; see the notes after them.", "values": {"refractive_index_at_long_wavelengths": 3.76, "electronic_permittivity": 14.3, "refractive_index_at_589_nm": 3.68, "refractive_index_at_589_nm_by_polarisation": {"along a": 4.08, "along b": 3.05, "along c": 3.93}, "birefringence_at_long_wavelengths": 0.996, "birefringence_at_589_nm": 1.024, "abbe_number": null, "onset_of_direct_absorption_at_1_per_μm_eV": 0.92, "onset_above_band_gap_eV": 0.27, "onset_of_direct_absorption_at_10_per_μm_eV": 1.13, "direct_absorption_at_589_nm_per_μm": 26, "efficiency_of_an_ideal_solar_cell_0.5_μm_thick_by_direct_absorption_percent": 17.5}, "structure": {"cell": {"a": 6.124, "b": 7.969, "c": 4.711}, "sites": [["Pb", "2a", 0, 0, 0], ["Te", "4g", 0.1666, 0.3838, 0]], "relaxed_in": "r²SCAN+rVV10", "starting_structure": "a calculated one from the Alexandria database"}, "ground_state": {"method": "r²SCAN+rVV10", "program": "dft", "energy_above_hull_meV_per_atom": 108, "magnetic_order": "none"}, "notes_on_the_results": {"notes": ["Spin–orbit coupling takes much of HSE06's gap, so this spectrum, which lacks it, may be far from the real one.", "Every transition is moved up by 0.29 eV, which makes the least direct gap 0.92 eV, as in HSE06. The band gap in HSE06 is 0.64 eV, and without phonons nothing is absorbed between the two.", "The transition across r²SCAN+rVV10's least direct gap, at a point near k = (0.33, 0, 0.29), is allowed: its Kane energy 2|p|²/m is 2.12 eV, as a mean over polarisations (0.00 along a, 6.4 along b and 0.00 along c).", "Some polarisation reaches 1 per μm at 0.92 eV, and at 1.08 eV all of them do, a spread of 0.17 eV. By axis, it is first reached at 1.08 eV along a, 0.92 eV along b and 1.08 eV along c.", "Up to 8 eV, the mean ε₂, smoothed, has peaks of 8.9 at 1.5 eV, 9.9 at 2.4 eV, 17 at 3.6 eV and 17 at 4.4 eV.", "Light of 589 nm lies above the direct gap, so the index there is the real part of a complex one, which we haven't tested and which can change fast with the wavelength. The mean index doesn't rise from 656 nm to 486, where it is 3.61 and 3.22, so it has no Abbe number.", "The mean indices, the absorption, its onsets and the efficiency are from n and k averaged over the three principal polarisations, whose permittivities are the eigenvalues of the complex tensor. The electronic permittivity is the mean of those eigenvalues in the static limit, and so needn't be the mean index squared. At 589 nm the three polarisations have indices of 3.05, 3.93 and 4.08, and coefficients 4πk/λ of 15, 33 and 30 per μm. Where the polarisations differ much, a real film or powder can be far from their mean, depending on its grains' size and orientation.", "Sunlight (AM1.5G) offers 61.1 mA/cm² above the band gap of 0.64 eV, of which a film 500 nm thick on a mirror, with no reflection at its front, absorbs 52.0 by direct transitions. With only the radiative loss of a perfect absorber with that gap, a film's efficiency would be 17.5%.", "Spin–orbit coupling, which is left out, narrows the least direct gap by 0.78 eV, and may move the onsets by as much. A solar cell's efficiency could be far from this one.", "Spin–orbit coupling may invert these bands, which would make this spectrum's edge false.", "The remaining notes are on the crystal's structure and ground state.", "Another structure of this formula, one built by analogy with a form of PbSe₂, in space group I4/mcm, lies 58 meV per atom below the crystal."]}, "run_times": {"this_property": ["HSE06 single point with band energies (6 atoms, 90 k-points, bands at 11 k-points): 36 s on 16 vCPUs (AMD EPYC).", "r²SCAN+rVV10 single point with independent-particle optics, 2 runs (6 atoms, 144 k-points): 26 s (1 k-point for the optics, 12 empty bands) and 4.5 min (40 empty bands) on 4 vCPUs (AMD EPYC).", "Together these used 29 vCPU-minutes."]}}